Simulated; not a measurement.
{"formula": "C5H5CuN6O", "space_group": "P2_1/c", "property": "relaxed structure and formation energy", "method": {"name": "r²SCAN+rVV10", "program": "dft", "known_error": "On molecular and organic crystals with hydrogen in our tests, none with a Hubbard U, it put 14 formation energies 0.1 eV per atom below their measured enthalpies, and made volumes 5% too small, on average. Its competing phases and elements may have used any of our builds. Put on one zero, their energies agreed within 0.13 meV per atom in nine of ten, but about one magnetic run in fifty ended in another state."}, "notes": ["The hull is built from a list of measured and predicted phases of these elements, in the same method. Most of those were relaxed by a learned potential and then loosely by DFT, which in a few left the potential's cell as it was.", "In our tests the cohesive energies of 22 transition metals missed by 0.4 eV per atom on average, and a compound carries its elements' errors in proportion.", "The formation energy leaves out zero-point energy, which matters with so much hydrogen, and in our tests those of compounds rich in N–H bonds lay 0.06 to 0.19 eV per atom below their measured enthalpies.", "An organic compound can lie far above the hull and still keep, since its bonds change only over high barriers.", "The groups are judged by their atoms' distances, and leave out bonds to metals.", "A label such as C1 counts that element's sites, in the structure's order.", "The formation energy is relative to fcc Cu, graphite, O₂ molecules, N₂ molecules and H₂ molecules.", "Our list of phases has no other structure of this formula, so none was compared.", "r²SCAN makes azides too stable beside N₂. In our tests without dispersion, 11 metal azides all came out below their measured formation enthalpies (Gray and Waddington, 1956, Proc. R. Soc. Lond. A 235, 106), by 0.5 to 1.1 eV for each N₃ group. So an azide can seem stable though the real one would release energy by giving off N₂.", "r²SCAN+rVV10 puts Cu's and Ag's filled d levels too high, so such a compound's gap is typically 0.6 to 1.1 eV too narrow, and can close."], "caution": "Some of these results are doubtful; see the notes after them.", "structure": {"cell": {"a": 5.403, "b": 5.385, "c": 24.987, "beta": 98.64}, "sites": [["Cu", "4e", 0.0694, 0.1943, 0.2106], ["C", "4e", 0.0097, 0.7316, 0.6419], ["C", "4e", 0.0965, 0.1063, 0.3982], ["C", "4e", 0.3187, 0.5343, 0.3799], ["C", "4e", 0.3301, 0.5671, 0.5472], ["C", "4e", 0.4245, 0.1313, 0.9194], ["O", "4e", 0.2273, 0.1337, 0.0545], ["N", "4e", 0.0986, 0.0145, 0.849], ["N", "4e", 0.1887, 0.5773, 0.7666], ["N", "4e", 0.2353, 0.7355, 0.5109], ["N", "4e", 0.3137, 0.155, 0.4294], ["N", "4e", 0.3769, 0.1289, 0.7067], ["N", "4e", 0.4079, 0.609, 0.7795], ["H", "4e", -0.0004, 0.5644, 0.9054], ["H", "4e", 0.0663, 0.7021, 0.4872], ["H", "4e", 0.1846, 0.7235, 0.1672], ["H", "4e", 0.3281, 0.6048, 0.0063], ["H", "4e", 0.4118, 0.7077, 0.374]], "relaxed_in": "r²SCAN+rVV10", "before_relaxation": {"source": "a measured one from the Crystallography Open Database", "space_group": "P2_1/c", "cell": {"a": 5.528, "b": 5.442, "c": 26.524, "beta": 101.44}, "sites": [["Cu", "4e", 0.0644, 0.183, 0.2138], ["C", "4e", 0.0086, 0.7382, 0.6427], ["C", "4e", 0.0935, 0.1068, 0.3977], ["C", "4e", 0.3217, 0.5199, 0.3794], ["C", "4e", 0.3317, 0.5743, 0.5472], ["C", "4e", 0.4214, 0.1372, 0.9191], ["O", "4e", 0.2291, 0.1213, 0.0538], ["N", "4e", 0.1025, 0.0289, 0.848], ["N", "4e", 0.1964, 0.5869, 0.7689], ["N", "4e", 0.2407, 0.7363, 0.5114], ["N", "4e", 0.3093, 0.1543, 0.4288], ["N", "4e", 0.3754, 0.1497, 0.7041], ["N", "4e", 0.4141, 0.6232, 0.7818], ["H", "4e", 0.0082, 0.5349, 0.9032], ["H", "4e", 0.0934, 0.7104, 0.4916], ["H", "4e", 0.1579, 0.719, 0.1638], ["H", "4e", 0.3056, 0.6155, 0.0129], ["H", "4e", 0.4071, 0.6619, 0.3742]]}}, "values": {"formation_energy_eV_per_atom": -0.024, "energy_above_hull_meV_per_atom": 271, "cohesive_energy_eV_per_atom": 4.8, "band_gap_eV": 0.41, "gap_is_direct": false, "least_direct_gap_eV": 0.48, "density_g_per_cm3": 2.11, "volume_Å3_per_atom": 9.98, "magnetic_order": "none", "covalent_groups_of_non_metals_per_formula_unit": {"C5H5N3O": 1, "N3": 1}, "dimensions_of_bonding": 2, "is_polar": false, "nearest_neighbours_Å": {"N–H": 1.01, "C–H": 1.08, "N–N": 1.17, "C–O": 1.24, "C–N": 1.33, "Cu–N": 1.93}, "neighbours": {"Cu": "4 N at 1.93 to 2.06 Å [CuN₄ tetrahedron, angles 100 to 123°]", "C1, C2 and C3": "1 H at 1.08 to 1.09 Å, 1 N at 1.33 to 1.34 Å and 1 C at 1.39 Å (N–C–C 121 to 122°)", "C4": "1 O at 1.24 Å, 1 N at 1.33 Å (O–C–N 124°) and 1 C at 1.50 Å", "C5": "1 N at 1.34 Å and 2 C at 1.39 and 1.50 Å", "O": "1 C at 1.24 Å", "N1": "2 C at 1.34 Å (116° apart) and 1 Cu at 1.98 Å", "N2": "1 N at 1.19 Å and 2 Cu at 2.00 and 2.06 Å", "N3": "2 H at 1.01 and 1.03 Å (120° apart) and 1 C at 1.33 Å", "N4": "2 C at 1.33 and 1.34 Å (116° apart)", "N5": "1 N at 1.17 Å and 1 Cu at 1.93 Å (N–N–Cu 149°)", "N6": "2 N at 1.17 and 1.19 Å (177° apart)", "H1, H3 and H5": "1 C at 1.08 to 1.09 Å", "H2": "1 N at 1.03 Å, facing 1 O at 1.80 Å (N–H···O 178°)", "H4": "1 N at 1.01 Å, facing 1 N at 2.37 Å (N–H···N 130°)"}, "shortest_distances_of_other_pairs_Å": {"Cu–Cu": 3.48}, "lowest_mixture_of_other_formulas": [{"formula": "NH4CH2O2N", "space_group": "Ibam", "share_of_atoms": 0.306, "formation_energy_eV_per_atom": -0.731, "structure_is_from": "the Materials Project"}, {"formula": "C3H6N6", "space_group": "P2_1/c", "share_of_atoms": 0.278, "formation_energy_eV_per_atom": -0.23}, {"formula": "C", "share_of_atoms": 0.194}, {"formula": "N2", "space_group": "P4_2/mnm", "share_of_atoms": 0.167, "formation_energy_eV_per_atom": -0.047, "structure_is_from": "the Materials Project"}, {"formula": "Cu", "share_of_atoms": 0.056}], "energy_above_that_mixture_meV_per_atom": 271}, "measured": ["The calculation began from the structure of COD 7027334 (doi:10.1039/a901425j).", "Measured: volume 10.86 Å³/atom (298 K, diffraction)."], "notes_on_the_results": {"notes": ["DFT reaches this structure both by itself and after a learned potential has taken the relaxation's first steps. No distortion of lower symmetry was looked for, except any that an order of spins or orbitals brings, so the crystal may be unstable against one.", "With a gap as narrow as this crystal's, r²SCAN+rVV10 can put the wrong valley lowest, as it does in Ge.", "Its volume ends 8% smaller than in the measured structure from which it began. The calculation leaves out thermal and zero-point expansion.", "Through its 4 N, Cu shares corners with 2 Cu (Cu–N–Cu 118°). That count leaves out C and O.", "The strongest bonds, judged by their lengths, form layers, and the shortest contact between those is O–H at 1.80 Å. Between atoms other than H it is O–N at 2.83 Å.", "No moments survive from a start with parallel spins.", "The band gap is indirect, from the zone-boundary point k = (0.5, 0, 0) to the zone-boundary point k = (0.5, 0.5, 0). The least direct gap lies at a point near k = (0.5, 0.05, 0). Here k is in the reciprocal axes of the conventional cell."]}, "run_times": {"relaxation_and_ground_state": ["The learned potential PET-MAD, first guess at the structure, which DFT may not use (72 atoms): 48 s on 4 vCPUs (AMD EPYC).", "r²SCAN+rVV10 single point, 4 runs (72 atoms): from 20 s (18 k-points, spin-polarised) to 32 s (96 k-points) on 16 vCPUs (AMD EPYC), summing to 1.7 min.", "r²SCAN+rVV10 relaxation, 5 runs (72 atoms): from 18 s (30 k-points, 2 steps) to 78 s (30 k-points, 17 steps) on 16 vCPUs (AMD EPYC), summing to 3.1 min.", "r²SCAN+rVV10 single point with band energies, 3 runs (72 atoms, 30 k-points): from 17 s (bands at 10 k-points) to 46 s (bands at 74 k-points) on 16 vCPUs (AMD EPYC), summing to 88 s.", "Together these used 1.7 vCPU-hours."]}}